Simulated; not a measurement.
{"property": "how strain changes a hop's barrier", "host": "fcc Al", "formula": "Al", "defect": "an interstitial H", "symbol": "H_i", "method": "Plane-wave PAW DFT, in a supercell of 108 sites with 6×6×6 k-points, Methfessel–Paxton smearing of 0.2 eV and the defect's own symmetry, at 0 K and without vibrations, dispersion or spin–orbit coupling. The starts are the lowest form and the highest saddle of the lowest path for long-range travel that a search with elastic bands had found in r²SCAN, without strain and with an older build. PBEsol relaxed the atoms to 0.005 eV/Å without strain, and to 0.01 at each strain of the series. The saddle, to twice those forces, came from a minimum-mode search on 2×2×2 k-points that tested its curvature and order once but not its ends, and was mostly followed by relaxations across that mode and our own Newton steps along it. r²SCAN and RPBE each moved the atoms again, without strain. Each method has its own lattice and elastic constants, and its cutoff's middle is 510 eV in PBEsol, 570 eV in r²SCAN and 510 eV in RPBE. Each relaxed cell was searched for lower electronic states of that symmetry. A strained one starts from the unstrained structure and magnetic order, so another form may come lower under strain. Dipoles come from the stress less the perfect supercell's, averaged over the defect's own symmetry.", "known_error": "This kind missed its check against measurements. The main methods missed five measured migration volumes, all small and four of them in metals, by 93% of their mean size on average, and one in its sign. PBEsol came within 15% on average of ten activation volumes of diffusion in Cu, Ag, Au and Al, but those are mostly the vacancy's formation. Five interstitials' anisotropies at rest in bcc metals came within 4% on average, though four were measured only as one range. No compound or saddle's anisotropy was checked. The k-mesh suits the barrier and the migration volume, in which its error mostly cancels, but is coarse for each state's own relaxation volume and dipole. ", "definitions": "Strain and stress are positive in tension. The conventional cell's a lies along x and its b in the plane of x and y, and tensors are listed as xx, yy, zz, yz, xz and xy. The elastic dipole is minus the formation energy's slope in the strain, with the atoms' chemical potentials fixed. The relaxation volume is that energy's slope in the pressure, where 1 Å³ is 6.24 meV/GPa. It's the crystal's change of volume at a fixed number of sites. An atom's listed neighbours are only its nearest, and may leave out bonds that are over about a tenth longer. The barrier is the saddle's energy over the lowest form's, which needn't lie beside it, and leaves out the defect's formation. The migration dipole is the saddle's less the mean over the lowest form's orientations, and a positive migration volume means that pressure raises the barrier. Under biaxial strain the crystal is a film on the named plane with a free face, and under uniaxial stress a bar along the named direction with free sides, both by linear elasticity. Slopes are for the printed orientation under each equivalent plane or direction. The series takes at each sign the one that lowers the energy most, as if the defect could turn, and does so for the form and the saddle separately, so it gives the easiest copy of this hop, which needn't be enough for long-range travel. The barrier's slopes hold only while a strain splits the lowest form's orientations by less than kT.", "notes": ["Another form lay within 0.15 eV of the lowest, and could fall below it under strain."], "host_crystal": {"space_group": "Fm-3m", "a_b_c_Å": {"PBEsol": [4.014, 4.014, 4.014], "r²SCAN": [3.994, 3.994, 3.994], "RPBE": [4.065, 4.065, 4.065]}, "volume_per_atom_Å3": {"PBEsol": 16.17, "r²SCAN": 15.93, "RPBE": 16.8}, "bulk_modulus_GPa": {"PBEsol": 82, "r²SCAN": 92, "RPBE": 76}, "elastic_constants_in_PBEsol_GPa": {"C11": 119, "C12": 64, "C44": 36}}, "lowest_form": {"structure_in_PBEsol": {"point_group_within_0.04_Å": "-43m", "in_words": "One H lies between the sites, with 4 Al at 1.87 Å.", "nearest_atoms_Å": ["H 0.00 0.00 0.00", "Al -1.08 1.08 1.08", "Al -1.08 -1.08 -1.08", "Al 1.08 1.08 -1.08", "Al 1.08 -1.08 1.08"]}, "Bader_charges_and_volumes_in_PBEsol": "H -1.13 e and 8.1 Å³", "elastic_dipole_eV": {"PBEsol": [2.2, 2.2, 2.2, 0.0, 0.0, 0.0], "r²SCAN": [2.5, 2.5, 2.5, 0.0, 0.0, 0.0], "RPBE": [2.1, 2.1, 2.1, 0.0, 0.0, 0.0]}, "relaxation_volume_Å3": {"PBEsol": 4.3, "r²SCAN": 4.3, "RPBE": 4.5}}, "saddle": {"structure_in_PBEsol": {"point_group_within_0.04_Å": "3m", "in_words": "One H lies between the sites, with 3 Al at 1.80 Å.", "nearest_atoms_Å": ["H 0.00 0.00 0.00", "Al 1.61 -0.58 0.58", "Al -0.58 -0.58 -1.61", "Al -0.58 1.61 0.58"]}, "Bader_charges_and_volumes_in_PBEsol": "H -1.09 e and 7.8 Å³", "elastic_dipole_eV": {"PBEsol": [2.4, 2.4, 2.4, 0.4, 0.4, -0.4], "r²SCAN": [2.7, 2.7, 2.7, 0.3, 0.3, -0.3], "RPBE": [2.2, 2.2, 2.2, 0.3, 0.3, -0.3]}, "relaxation_volume_Å3": {"PBEsol": 4.7, "r²SCAN": 4.7, "RPBE": 4.8}}, "hop": {"largest_moves_between_its_ends": "H by (1.0, 1.0, -1.0) Å", "barrier_eV": {"PBEsol": 0.17, "r²SCAN": 0.21, "RPBE": 0.18}, "migration_dipole_eV": {"PBEsol": [0.2, 0.2, 0.2, 0.4, 0.4, -0.4], "r²SCAN": [0.2, 0.2, 0.2, 0.3, 0.3, -0.3], "RPBE": [0.1, 0.1, 0.1, 0.3, 0.3, -0.3]}, "migration_volume_Å3": {"PBEsol": 0.4, "r²SCAN": 0.4, "RPBE": 0.3}, "slopes_of_the_barrier": {"meV_per_%_of_biaxial_strain": {"(1 1 1), (1 -1 -1), (1 -1 1)": {"PBEsol": 3, "r²SCAN": 1, "RPBE": 2}, "(1 1 -1)": {"PBEsol": -18, "r²SCAN": -12, "RPBE": -12}}, "meV_per_%_of_strain_under_uniaxial_stress": {"[1 0 0], [0 1 0], [0 0 1]": {"PBEsol": -1, "r²SCAN": -1, "RPBE": 0}}}, "classical_rates_with_an_assumed_prefactor_of_1e13_per_s": {"at_400_°C": "A method's barrier is under 3 kT, so such a rate doesn't apply."}}, "agreement_of_the_methods": "Each of the defect's volumes and slopes has 3 methods. Of the 3 that aren't close to zero, they agree on every sign, and their range is a median 3% of the largest size.", "series_in_PBEsol": {"hydrostatic_pressure": {"volume_change_%": [-1.5, 0.0, 1.5], "pressure_GPa": [1.28, 0.0, -1.19], "lowest_form": {"mean_distance_from_H_to_its_4_nearest_Al_Å": [1.857, 1.867, 1.876]}, "saddle": {"mean_distance_from_H_to_its_3_nearest_Al_Å": [1.793, 1.802, 1.812]}, "barrier_eV": [0.174, 0.172, 0.169]}, "biaxial_strain_on_(1 1 1)_unless_another_is_named": {"strain_%": [-2.0, -1.0, 0.0, 1.0, 2.0], "stress_GPa": [-3.16, -1.48, 0.0, 1.28, 2.36], "volume_change_per_unit_strain": 1.12, "lowest_form": {"mean_distance_from_H_to_its_4_nearest_Al_Å": [1.853, 1.859, 1.867, 1.875, 1.884]}, "saddle": {"plane": ["(1 1 1)", "(1 1 1)", null, "(1 1 -1)", "(1 1 -1)"], "mean_distance_from_H_to_its_3_nearest_Al_Å": [1.798, 1.799, 1.802, 1.821, 1.838]}, "barrier_eV": [0.163, 0.168, 0.172, 0.157, 0.15]}, "uniaxial_stress_along_[1 0 0]_unless_another_is_named": {"strain_%": [-1.0, 0.0, 1.0], "stress_GPa": [-0.74, 0.0, 0.73], "volume_change_per_unit_strain": 0.3, "lowest_form": {"mean_distance_from_H_to_its_4_nearest_Al_Å": [1.864, 1.867, 1.868]}, "saddle": {"mean_distance_from_H_to_its_3_nearest_Al_Å": [1.8, 1.802, 1.804]}, "barrier_eV": [0.172, 0.172, 0.171]}}, "run_times": ["PBEsol relaxation and search for lower states of the perfect supercell, in the DFT code (108 atoms): 44 s on 16 vCPUs (AMD EPYC).", "PBEsol relaxation and search for lower states, in the DFT code (109 atoms): 148 s on 16 vCPUs (AMD EPYC).", "PBEsol relaxations and searches for lower states under strain of the perfect supercell, in the DFT code, 4 runs (108 atoms): 124 to 353 s each on 16 vCPUs (AMD EPYC).", "PBEsol relaxations and searches for lower states under strain, in the DFT code, 3 runs (109 atoms): 242 to 1,117 s each on 16 vCPUs (AMD EPYC).", "PBEsol saddle search, in the DFT code (109 atoms): 103 s on 16 vCPUs (AMD EPYC).", "PBEsol saddle search and search for lower states, in the DFT code (109 atoms): 319 s on 16 vCPUs (AMD EPYC).", "PBEsol saddle searches and searches for lower states under strain, in the DFT code (109 atoms): 530 s on 16 vCPUs (AMD EPYC).", "PBEsol saddle searches and searches for lower states under strain, in the DFT code, in which at least one calculation stopped for want of memory, 2 runs (109 atoms): 323 to 369 s each on 16 vCPUs (AMD EPYC).", "PBEsol saddle searches and searches for lower states under strain, in the DFT code, 2 runs (109 atoms): 538 to 1,067 s each on 32 vCPUs (AMD EPYC).", "r²SCAN relaxation and search for lower states of the perfect supercell, in the DFT code (108 atoms): 62 s on 16 vCPUs (AMD EPYC).", "r²SCAN relaxation and search for lower states, in the DFT code (109 atoms): 175 s on 16 vCPUs (AMD EPYC).", "r²SCAN saddle search and search for lower states, in the DFT code (109 atoms): 463 s on 16 vCPUs (AMD EPYC).", "RPBE relaxation and search for lower states of the perfect supercell, in the DFT code (108 atoms): 35 s on 16 vCPUs (AMD EPYC).", "RPBE relaxation and search for lower states, in the DFT code (109 atoms): 126 s on 16 vCPUs (AMD EPYC).", "RPBE saddle search and search for lower states, in the DFT code (109 atoms): 412 s on 16 vCPUs (AMD EPYC)."]}